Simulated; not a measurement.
{"formula": "KMnCl3", "space_group": "Pm-3m", "property": "band gap", "method": {"name": "HSE06, without phonons or spin–orbit coupling", "program": "dft"}, "notes": ["Whether the gap is direct is judged in the zone of the magnetic cell, which is twice as large as the crystal's primitive cell and folds its bands.", "Excitations within a partly filled d shell can absorb light far below this gap.", "The remaining notes are on the crystal's structure and ground state.", "r²SCAN+U can choose the wrong magnetic order, or give one to a crystal that really has none."], "caution": "The crystal's structure or ground state is in some doubt; see the notes after the results.", "values": {"band_gap_eV": 5.44, "gap_type": "indirect", "least_direct_gap_eV": 5.62, "sizes_of_the_largest_moments_within_atomic_spheres_μB": {"Mn": 4.45}}, "measured": ["Measured on KMnCl3 (β, Pnma): ordered moment 3.78 μB (for Mn, spiral magnetic structure).", "Measured on KMnCl3 (α, Pnma): ordered moment 4.6 μB (for Mn)."], "structure": {"cell": {"a": 5.025}, "sites": [["K", "1a", 0, 0, 0], ["Mn", "1b", 0.5, 0.5, 0.5], ["Cl", "3c", 0, 0.5, 0.5]], "relaxed_in": "r²SCAN+U (U = 1.7 eV on Mn)", "starting_structure": "a calculated one from the Materials Cloud three-dimensional crystals database, as copied in the data set Massive Atomic Diversity"}, "ground_state": {"method": "r²SCAN+U", "program": "dft", "energy_above_hull_meV_per_atom": 22, "band_gap_eV": 4.68, "magnetic_order": "antiferromagnetic"}, "notes_on_the_results": {"notes": ["The remaining notes are on the crystal's structure and ground state.", "The crystal lies 22 meV per atom above another structure of this formula, one from the Materials Project in space group Pnma."], "on_the_method": {"known_error": "We have no test on such salts of divalent manganese, and in our tests on ten ionic halides without moments, to which it gave 4 to 6 eV, HSE06 was 1.1 to 2.6 eV narrower than the measured band gap."}}, "run_times": {"this_property": ["HSE06 single point with band energies (10 atoms, 3×3×3 k-mesh, bands at 3 k-points, spin-polarised): 16 s on 16 vCPUs (AMD EPYC)."]}}